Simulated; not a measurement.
{"formula": "Ca2Pt2Ag", "space_group": "C2/c", "property": "plasma frequency and Fermi velocity", "method": {"name": "r²SCAN", "program": "The DFT code and BoltzTraP2 26.3.1", "known_error": "In our tests on 28 metals, its plasma frequencies missed the measured ones by 13% in the median and were mostly too high, most of all in the magnets Fe and FeSn, at 1.7 and 2.6 times the measured."}, "notes": ["BoltzTraP2 interpolated the bands from 746 irreducible k-points. The sums over the Fermi surface are at 300 K, without spin–orbit coupling. The plasma frequency is Drude's, unscreened. All electrons are taken to have one mean free path λ, which isn't calculated. Correlations that make electrons heavier are left out."], "caution": "The crystal's structure or ground state is in some doubt; see the notes after the results.", "structure": {"cell": {"a": 9.836, "b": 5.504, "c": 8.263, "beta": 106.1}, "sites": [["Ca", "8f", 0.1507, 0.1472, 0.1514], ["Pt", "8f", 0.1329, 0.3618, 0.5044], ["Ag", "4e", 0, 0.6748, 0.25]], "relaxed_in": "r²SCAN", "starting_structure": "a calculated one from the Open Quantum Materials Database"}, "values": {"plasma_frequency_eV": 3.63, "rms_fermi_velocity_1e5_m_per_s": 6.06, "resistivity_times_mean_free_path_1e-16_ohm_m2": 23.9, "lowest_plasma_frequency_eV": 2.99, "highest_plasma_frequency_eV": 4.09, "resistivity_times_mean_free_path_along_best_axis_1e-16_ohm_m2": 19.9, "resistivity_times_mean_free_path_along_worst_axis_1e-16_ohm_m2": 32.4}, "ground_state": {"method": "r²SCAN", "program": "dft", "energy_above_hull_meV_per_atom": 30, "magnetic_order": "none"}, "notes_on_the_results": {"notes": ["The plasma frequency is 4.09 eV at 9° from a, 3.72 along b and 2.99 at 9° from the normal to the ab plane, with a root mean square of 3.63. On their own k-mesh, these sums have 0.29 states per eV and atom at the Fermi level.", "The resistivity times λ is 19.9 × 10⁻¹⁶ Ω m² at 14° from a, 22.5 along b and 32.4 at 14° from the normal to the ab plane, with a harmonic mean of 23.9.", "The remaining notes are on the crystal's structure and ground state.", "The crystal lies 30 meV per atom above another structure of this formula, one built by analogy with a form of Ca₂Pd₂Ag, in space group Immm."]}, "run_times": {"this_property": ["r²SCAN single point with band energies, 5 runs (10 atoms, 240 k-points): from 13 s (bands at 115 k-points) to 33 s (bands at 746 k-points) on 16 vCPUs (AMD EPYC), summing to 1.9 min.", "BoltzTraP2, band interpolation and Boltzmann transport, 3 runs (10 atoms, 4 bands): from 5 s (115 irreducible k-points) to 6 s (746 irreducible k-points) on 4 vCPUs (AMD EPYC), summing to 16 s.", "Together these used 31 vCPU-minutes."]}}